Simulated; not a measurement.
{"formula": "Hf3Te2", "space_group": "I4/mmm", "property": "phonon spectrum", "method": {"name": "harmonic phonons by finite displacements in r²SCAN+rVV10", "program": "The DFT code for the forces and phonopy 4.13 for the interpolation, with our own scripts for the force constants and sums", "known_error": "In our tests on crystals that r²SCAN makes metals without moments, the entropy at 298 K was typically 2% from the measured one and at worst 13% too low (13 crystals), the highest optical frequency at Γ, without any longitudinal shift, typically 4% and at worst 14% (14), and the zone's boundary wasn't tested."}, "notes": ["The force constants are from frozen waves at 4 distinct wavevectors, on a superlattice that is at least 7 Å across. The softest waves were calculated again with more k-points.", "The electrons are smeared by 0.15 eV, which weakens any anomaly that comes from the Fermi surface.", "The sums over the modes are given whether or not the crystal survives to each temperature, and leave out anharmonicity, thermal expansion and the electrons' part.", "The k-points can move a metal's low modes far: in our tests a denser mesh raised one by half in one metal, and made a large imaginary one real in another.", "An instability that the Fermi surface causes between the calculated wavevectors could be missed, as could a weak one to a uniform strain.", "The Debye temperature is that of a Debye spectrum with the same mean frequency, and can lie far from the usual one, which rests on the sound waves.", "The dispersion's lines are in the reciprocal axes of the conventional cell, and run from Γ up to the wave that doubles the primitive cell. A point with * is interpolated, which is least sure for the lowest branches, and can make a real mode imaginary. On a superlattice under 10 Å across, a low mode with * can be off by half or more, as one was in our test of HfVGe.", "Wavevectors q are in the reciprocal axes of the conventional cell.", "The values leave out spin–orbit coupling."], "caution": "Some of these results are doubtful; see the notes after them.", "structure": {"cell": {"a": 3.683, "c": 18.253}, "sites": [["Hf", "2a", 0, 0, 0], ["Hf", "4e", 0, 0, 0.4064], ["Te", "4e", 0, 0, 0.1657]], "relaxed_in": "r²SCAN+rVV10", "starting_structure": "a calculated one from the Materials Project"}, "values": {"has_imaginary_modes": false, "highest_frequency_cm-1": 184, "optical_frequencies_at_gamma_cm-1": [60, 60, 92, 100, 100, 139, 155, 161, 161, 164, 164, 173], "frequencies_at_zone_boundary_cm-1": {"q = (0, 0, 1)": [18, 18, 27, 56, 56, 88, 100, 100, 145, 147, 161, 161, 164, 164, 175], "q = (1/2, 0, 1/2)": [44, 88, 90, 99, 109, 112, 120, 128, 131, 132, 139, 155, 158, 164, 183], "q = (1/2, 1/2, 0)": [60, 61, 81, 85, 98, 101, 106, 110, 114, 122, 166, 173, 175, 178, 180]}, "dispersion_cm-1": {"(ζ, 0, 0)": {"ζ = 0": [0, 0, 0, 60, 60, 92, 100, 100, 139, 155, 161, 161, 164, 164, 173], "ζ = 1/4*": [52, 54, 67, 84, 84, 86, 110, 115, 135, 149, 153, 154, 156, 169, 180], "ζ = 1/2*": [44, 86, 92, 99, 109, 112, 120, 128, 131, 132, 139, 155, 158, 164, 183], "ζ = 3/4*": [52, 52, 68, 83, 86, 89, 110, 113, 140, 148, 153, 154, 155, 166, 182], "ζ = 1": [18, 18, 27, 56, 56, 88, 100, 100, 145, 147, 161, 161, 164, 164, 175]}, "(ζ, ζ, 0)": {"ζ = 0": [0, 0, 0, 60, 60, 92, 100, 100, 139, 155, 161, 161, 164, 164, 173], "ζ = 1/8*": [34, 37, 59, 67, 82, 82, 103, 113, 137, 148, 152, 162, 165, 167, 176], "ζ = 1/4*": [57, 64, 69, 79, 105, 107, 107, 119, 129, 140, 145, 156, 171, 172, 177], "ζ = 3/8*": [63, 71, 84, 84, 91, 101, 107, 116, 122, 131, 159, 170, 174, 174, 177], "ζ = 1/2": [60, 61, 81, 85, 98, 101, 106, 110, 114, 122, 166, 173, 175, 178, 180]}, "(0, 0, ζ)": {"ζ = 0": [0, 0, 0, 60, 60, 92, 100, 100, 139, 155, 161, 161, 164, 164, 173], "ζ = 1/4*": [7, 7, 10, 59, 59, 91, 100, 100, 139, 154, 161, 161, 164, 164, 174], "ζ = 1/2*": [12, 12, 18, 58, 58, 90, 100, 100, 141, 152, 161, 161, 164, 164, 174], "ζ = 3/4*": [17, 17, 24, 56, 56, 88, 100, 100, 143, 149, 161, 161, 164, 164, 175], "ζ = 1": [18, 18, 27, 56, 56, 88, 100, 100, 145, 147, 161, 161, 164, 164, 175]}}, "density_of_states": {"bin_width_cm-1": 10, "percent_of_modes": [0, 0, 1, 1, 2, 4, 6, 5, 9, 5, 11, 8, 6, 7, 7, 8, 10, 10, 2]}, "mean_frequency_cm-1": 119, "mean_frequency_by_element_cm-1": {"Hf": 117, "Te": 123}, "debye_temperature_of_the_mean_frequency_K": 229, "widest_gap_cm-1": 0, "zero_point_energy_meV_per_atom": 22.2, "vibrational_free_energy_meV_per_atom": {"50 K": 21, "100 K": 16, "200 K": -10, "298 K": -47, "600 K": -204, "1000 K": -473}, "vibrational_entropy_J_per_K_mol_atoms": {"50 K": 5.6, "100 K": 16.3, "200 K": 31.3, "298 K": 40.8, "600 K": 58.0, "1000 K": 70.7}, "isochoric_heat_capacity_J_per_K_mol_atoms": {"50 K": 10.8, "100 K": 19.4, "200 K": 23.3, "298 K": 24.2, "600 K": 24.8, "1000 K": 24.9}, "isochoric_specific_heat_at_298_K_J_per_g_K": 0.153, "mean_on_site_force_constant_N_per_m": {"Hf": 162, "Te": 125}, "rms_displacement_along_one_axis_at_298_K_Å": {"Hf": 0.075, "Te": 0.079}, "rms_displacement_along_one_axis_at_0_K_Å": {"Hf": 0.031, "Te": 0.035}, "rms_displacement_by_axis_at_298_K_Å": {"Hf": {"c": 0.078, "perpendicular to c": 0.074}, "Te": {"c": 0.081, "perpendicular to c": 0.078}}}, "ground_state": {"method": "r²SCAN+rVV10", "program": "dft", "energy_above_hull_meV_per_atom": 0, "magnetic_order": "none"}, "notes_on_the_results": {"notes": ["The zone's boundary is listed only where a wave doubles the cell. The softest mode there has 69% of its kinetic energy on Hf and 31% on Te, and moves the atoms mostly perpendicular to c.", "The spectrum has no gap wider than 6 cm⁻¹.", "The displacements are rough, since they rest on long waves that slide layers, chains or molecules past one another."]}, "run_times": {"this_property": ["r²SCAN+rVV10 single point, 2 runs (5 atoms): 23 s (800 k-points) and 31 s (1,568 k-points) on 4 vCPUs (AMD EPYC).", "r²SCAN+rVV10 single point, 23 runs: from 32 s (5 atoms, 800 k-points) to 4.9 min (10 atoms, 784 k-points) on 16 vCPUs, summing to 35 min.", "phonopy, phonon spectrum and thermal properties from given force constants (5 atoms): 1 s on 4 vCPUs (Intel Xeon).", "phonopy, phonon density of states from given force constants (5 atoms): 1 s on 4 vCPUs (Intel Xeon).", "phonopy, phonon dispersion from given force constants (5 atoms): 1 s on 4 vCPUs (Intel Xeon).", "Together these used 9.5 vCPU-hours."]}}